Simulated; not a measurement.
{"formula": "RbBr", "space_group": "Fm-3m", "property": "an insulator's quasiparticle gap, as photoemission measures it", "method": {"name": "a repeat of G₀W₀, starting from the crystal as relaxed in r²SCAN+rVV10", "program": "VASP 6.6.1", "settings": {"start": "r²SCAN"}, "as_run": ["G₀W₀ was repeated only on a coarser k-mesh and with the smaller bases, with no estimate of the repeat's own error. The corrections for finer meshes and for the largest basis are our DFT code's in both results, and are unchecked."], "by_quantity": ["band gap, least direct gap: G₀W₀ from r²SCAN"], "the_first_calculation_in_general": "One step of many-body perturbation theory corrects a starting functional's band edges for screened exchange and correlation. Excitons, phonons and spin–orbit coupling, which usually lower absorption edges, are left out. Started from r²SCAN it averaged 0.1 eV above 24 simple solids' measured gaps, and started from HSE06 0.3, scattering by 0.2. From r²SCAN, shallow filled d levels left gaps too narrow, by 1.4 eV in CuCl and 0.5 in ZnO, probably partly because our basis is incomplete. Our DFT code calculates the quasiparticle levels. Our own scripts extrapolate them in plane waves and k-points, interpolate the corrections onto the crystal's denser bands, and for heavy atoms may estimate spin–orbit coupling from its effect in r²SCAN."}, "notes": ["VASP repeated G₀W₀ from r²SCAN on the ground state's structure, with its own PAW files, on 27 k-points. VASP also repeated the runs that extrapolate the basis, up to a cutoff of 260 eV in the screening, on a coarse mesh. The corrections for finer meshes and higher cutoffs are our DFT code's."], "caution": "Some of these results are doubtful; see the notes after them.", "values": {"band_gap_by_G₀W₀_from_r²SCAN_in_eV": 7.4, "least_direct_gap_by_G₀W₀_from_r²SCAN_in_eV": 7.4, "excess_of_the_least_direct_gap_over_the_band_gap_by_G₀W₀_from_r²SCAN_in_eV": 0}, "structure": {"cell": {"a": 6.847}, "sites": [["Rb", "4a", 0, 0, 0], ["Br", "4b", 0.5, 0.5, 0.5]], "relaxed_in": "r²SCAN+rVV10", "starting_structure": "a measured one from the Crystallography Open Database"}, "notes_on_the_results": {"notes": ["Band gap by G₀W₀: 7.40 eV with VASP's runs in place of those of our DFT code, against 7.41 from our DFT code alone.", "G₀W₀ was repeated only on a coarser k-mesh and with the smaller bases, with no estimate of the repeat's own error. The corrections for finer meshes and for the largest basis are our DFT code's in both results, and are unchecked."]}, "run_times": {"this_calculation": ["VASP, G₀W₀@r²SCAN quasiparticle energies with their ground state, 4 runs (2 atoms): from 42 s (2×2×2 k-mesh, 192 bands, 100 eV screening cutoff) to 77 s (2×2×2 k-mesh, 784 bands, 260 eV screening cutoff) on 16 vCPUs, summing to 3.8 min."]}}